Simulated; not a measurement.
{"material": "amorphous Ge₄₇As₁₅Te₃₈", "family": "infrared chalcogenide glasses", "design": {"base": "Ge", "second": "As", "second_percent": 15, "third": "Te", "third_percent": 38, "fourth": null, "fourth_percent": 0}, "nominal_atomic_percent": {"As": 15.0, "Ge": 47.0, "Te": 38.0}, "method": "One cell of this glass, which learned potentials quenched from the melt and DFT then relaxed. One cell's values scatter about the glass's. The melts were cooled under a load, which was chosen to bring six trial glasses near their measured densities. So fast a quench leaves more disorder than a real glass has, and the composition may really crystallise or unmix. VASP then calculated the cells in r²SCAN+rVV10 at one k-point, without spin. A cell counts as relaxed if no force is over 0.15 eV/Å. A learned potential proposes how the ions follow a strain or a field, and directions in which it slides are pinned. That can leave one cell's modulus a fifth too high. The moduli are Voigt's averages, an upper bound. Neighbours are counted within 0.4 Å of the sum of their covalent radii but not across four-membered rings, and their means are over the atoms. The mean bond length averages each kind of bond's median. The formation energy is from the elements' crystals and molecules, whose runs had their own cutoff and k-meshes, with no correction. The electrons' responses are plain r²SCAN's. The spectrum is of independent electrons on a finer mesh, with the empty bands raised by HSE06's shift. Tauc's line is fitted where α is 100,000 to 400,000 per cm. The index is at 1550 nm, from that spectrum alone. The index leaves out the defects' absorption, below the Tauc gap or under 0.25 eV in r²SCAN. A nearly gapless cell's index can be a fifth from the others'.", "check_against_measurements": {"summary": "Against measurements on chalcogenide films and glasses, this method's mean error, and its root-mean-square error in a change, were: density 3% low and 4% (32 cases, and 1 with no value); Young's modulus 14% low and 20% (32 cases); index 7% high and 11% (18 cases); dielectric constant κ 4% high and 24% (8 cases, and 2 with no value); Tauc gap 22% low and 29% (27 cases). Over amorphous materials of all sorts, they were 1% high and 2% for 50 bond lengths, and 1% high and 13% for 53 coordination numbers. Between like materials the Tauc gap did no better than predicting no change. There were too few cases to judge dielectric constant κ. No formation energy or thermal conductivity was compared.", "properties": {"density": {"bar": "met", "least_change_taken_as_resolved": "10%"}, "Young's modulus": {"bar": "missed, with an error in a change of 20%, against a bar of 13% and 44% for predicting no change", "least_change_taken_as_resolved": "22%"}, "refractive index": {"bar": "missed, with an error in a change of 11%, against a bar of 3.5% and 22% for predicting no change", "least_change_taken_as_resolved": "13%"}, "mean bond length": {"bar": "missed, with an error in a change of 2.7% among films, against a bar of 2% and 22% for predicting no change", "least_change_taken_as_resolved": "4%"}, "mean coordination number": {"bar": "missed, with an error in a change of 13% (15% among films), against a bar of 10% and 69% for predicting no change", "least_change_taken_as_resolved": "17%"}}, "failed": {"Tauc gap, between like materials": "an error in a change of 29%, against a bar of 9% and 24% for predicting no change"}}, "atoms_in_the_cell": {"As": 16, "Ge": 48, "Te": 39}, "density_g_per_cm3": 5.316, "youngs_modulus_gpa": 30.902, "mean_coordination": 3.107, "mean_bond_length_angstrom": 2.632, "formation_energy_ev_per_atom": 0.089, "bulk_modulus_gpa": 24.219, "shear_modulus_gpa": 12.002, "failures": [], "structure_from_the_learned_potential": {"cubic_cell_side_angstrom": 14.353, "positions_angstrom": {"As": [[9.638, 4.41, 9.254], [5.464, 9.126, 8.434], [12.126, 1.259, 8.669], [13.241, 5.061, 10.453], [6.102, 9.479, 10.768], [12.12, 7.35, 1.537], [0.932, 6.876, 0.772], [7.359, 7.641, 7.787], [13.639, 3.899, 14.292], [9.896, 7.946, 4.855], [3.033, 5.044, 12.171], [10.623, 1.991, 12.078], [3.688, 9.992, 11.2], [3.339, 1.253, 11.076], [9.251, 5.719, 11.282], [1.34, 9.245, 0.216]], "Ge": [[3.69, 2.772, 12.957], [8.142, 9.337, 1.5], [9.991, 1.981, 2.504], [0.908, 3.009, 7.098], [3.968, 12.126, 0.192], [8.004, 3.962, 5.846], [2.648, 13.453, 4.462], [0.57, 4.149, 12.07], [5.084, 5.616, 10.519], [4.697, 7.892, 0.276], [3.632, 12.998, 11.091], [8.063, 13.143, 3.337], [8.086, 2.767, 10.375], [11.617, 6.303, 11.798], [3.555, 9.767, 13.618], [12.486, 1.813, 13.654], [4.192, 2.196, 8.962], [3.12, 6.041, 0.119], [2.408, 1.96, 0.634], [7.615, 8.681, 5.549], [0.765, 10.854, 6.026], [8.079, 1.47, 6.189], [1.445, 13.492, 8.115], [13.883, 2.845, 2.271], [1.405, 4.304, 3.27], [10.386, 12.189, 0.168], [9.772, 7.55, 2.396], [3.89, 0.327, 7.26], [8.717, 11.498, 7.939], [11.633, 3.242, 10.157], [0.991, 1.98, 10.843], [13.181, 12.09, 2.87], [9.602, 5.112, 2.506], [6.079, 3.738, 9.238], [2.028, 9.789, 2.645], [3.988, 7.207, 8.851], [11.912, 10.841, 9.532], [11.797, 5.561, 14.162], [6.115, 0.668, 14.346], [11.57, 9.698, 6.025], [0.575, 6.369, 8.016], [7.608, 12.913, 9.773], [11.815, 9.063, 14.152], [0.199, 1.216, 8.635], [4.505, 9.095, 2.437], [0.963, 9.695, 8.268], [6.931, 7.111, 11.313], [11.827, 0.214, 10.881]], "Te": [[5.88, 12.94, 12.682], [4.339, 0.541, 1.853], [5.812, 0.576, 5.348], [11.196, 12.271, 7.256], [12.881, 8.561, 11.852], [6.233, 3.036, 13.334], [5.729, 4.724, 6.803], [7.498, 3.79, 3.29], [1.487, 6.949, 3.424], [13.016, 11.323, 0.212], [9.364, 9.692, 13.47], [11.814, 4.042, 3.614], [5.043, 12.778, 8.768], [8.695, 0.768, 8.651], [9.305, 9.088, 8.848], [0.145, 13.47, 5.737], [9.64, 4.12, 0.107], [9.97, 0.329, 4.765], [9.911, 11.185, 2.783], [10.495, 12.441, 11.311], [3.662, 4.079, 1.807], [7.243, 11.248, 5.761], [1.498, 12.482, 2.138], [5.838, 7.52, 4.041], [13.587, 9.693, 4.132], [2.642, 7.232, 6.539], [9.882, 5.775, 6.406], [3.277, 10.972, 5.374], [2.373, 4.16, 8.946], [6.951, 6.848, 13.986], [12.053, 0.367, 1.414], [0.1, 11.769, 9.858], [2.509, 2.743, 5.075], [14.109, 0.098, 12.37], [12.998, 8.32, 8.014], [13.469, 4.733, 6.536], [5.743, 11.353, 2.046], [8.503, 0.141, 0.752], [2.087, 7.987, 10.533]]}}, "structure_relaxed_by_dft": {"cubic_cell_side_angstrom": 14.451, "positions_angstrom": {"As": [[9.728, 4.447, 9.309], [5.529, 9.182, 8.456], [12.215, 1.3, 8.737], [13.357, 5.064, 10.467], [6.31, 9.482, 10.744], [12.141, 7.435, 1.52], [0.948, 6.921, 0.815], [7.457, 7.686, 7.848], [13.802, 4.04, 14.424], [9.958, 7.934, 4.823], [2.973, 5.153, 12.305], [10.701, 1.969, 12.158], [3.91, 9.997, 11.351], [3.356, 1.227, 11.216], [9.376, 5.719, 11.385], [1.334, 9.289, 0.124]], "Ge": [[3.673, 2.852, 13.042], [8.19, 9.519, 1.505], [10.024, 2.021, 2.446], [0.932, 2.989, 7.158], [4.0, 12.207, 0.176], [8.013, 4.058, 5.87], [2.802, 13.299, 4.579], [0.581, 4.194, 12.137], [5.137, 5.658, 10.617], [4.785, 7.894, 0.3], [3.639, 12.796, 11.09], [8.086, 13.344, 3.237], [8.173, 2.759, 10.417], [11.758, 6.37, 11.827], [3.626, 9.792, 13.768], [12.584, 1.936, 13.753], [4.226, 2.198, 9.118], [3.112, 6.062, 0.195], [2.382, 2.016, 0.62], [7.695, 8.688, 5.564], [0.773, 10.752, 6.081], [8.12, 1.545, 6.184], [1.517, 13.591, 8.34], [13.81, 2.934, 2.294], [1.19, 4.351, 3.538], [10.516, 12.381, 0.104], [9.786, 7.655, 2.329], [3.911, 0.408, 7.356], [8.771, 11.635, 7.941], [11.698, 3.264, 10.236], [1.058, 2.045, 10.913], [13.286, 12.157, 2.945], [9.569, 5.204, 2.432], [6.125, 3.745, 9.359], [2.163, 9.728, 2.512], [4.085, 7.201, 8.861], [11.954, 10.882, 9.62], [11.897, 5.655, 14.207], [6.161, 0.648, 14.239], [11.503, 9.739, 6.213], [0.534, 6.355, 8.094], [7.601, 13.056, 9.768], [11.911, 9.195, 14.25], [0.201, 1.232, 8.747], [4.635, 9.163, 2.44], [0.892, 9.706, 8.406], [7.03, 7.09, 11.381], [11.961, 0.22, 10.955]], "Te": [[5.903, 12.799, 12.702], [4.404, 0.565, 1.674], [5.824, 0.649, 5.405], [11.296, 12.389, 7.358], [13.012, 8.642, 11.948], [6.237, 3.103, 13.325], [5.739, 4.778, 6.924], [7.485, 3.879, 3.29], [1.53, 7.125, 3.464], [13.171, 11.462, 0.269], [9.458, 9.852, 13.58], [11.743, 4.133, 3.624], [5.049, 12.811, 8.732], [8.789, 0.782, 8.611], [9.323, 9.224, 8.914], [0.321, 13.401, 5.909], [9.762, 4.132, 0.069], [10.011, 0.38, 4.735], [9.971, 11.419, 2.72], [10.57, 12.562, 11.36], [3.476, 4.131, 1.967], [7.327, 11.276, 5.739], [1.574, 12.433, 2.286], [5.804, 7.552, 4.163], [13.472, 9.72, 4.278], [2.61, 7.267, 6.586], [9.94, 5.824, 6.47], [3.295, 10.772, 5.47], [2.436, 4.211, 8.955], [7.082, 6.937, 14.056], [12.151, 0.442, 1.461], [0.055, 11.792, 9.968], [2.441, 2.565, 5.091], [14.244, 0.197, 12.455], [13.025, 8.324, 8.146], [13.65, 4.767, 6.429], [5.635, 11.582, 2.258], [8.551, 0.2, 0.69], [2.209, 8.079, 10.552]]}}, "run_times": ["melt and quench on a learned NEP in LAMMPS, and an anneal on PET-MAD-S 1.6, 6 runs (97 to 103 atoms): 923 to 2,064 s each on 4 vCPUs (AMD EPYC).", "r²SCAN+rVV10 relaxation in VASP, 6 runs (97 to 103 atoms): 335 to 6,723 s each on 16 vCPUs (AMD EPYC).", "r²SCAN response to a field in VASP, with no result, 3 runs: 131 to 384 s each on 16 vCPUs (AMD EPYC).", "r²SCAN+rVV10 elastic constants in VASP, 6 runs (97 to 103 atoms): 959 to 1,791 s each on 16 vCPUs (AMD EPYC, Intel Xeon).", "HSE06 levels in VASP, 4 runs (97 to 103 atoms): 199 to 423 s each on 16 vCPUs (AMD EPYC).", "r²SCAN optical spectrum in VASP, 4 runs (97 to 103 atoms): 378 to 813 s each on 16 vCPUs (AMD EPYC).", "r²SCAN response to a field in VASP (103 atoms): 3,058 s on 16 vCPUs (Intel Xeon).", "r²SCAN+rVV10 force constants in VASP (103 atoms): 1,716 s on 16 vCPUs (AMD EPYC)."]}